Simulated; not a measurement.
{"title": "A matched pair for the selective deposition of Mo: MoCl₅, with MeSO₃H as the inhibitor, on W(110) and on Si₃N₄", "precursor": "MoCl₅ [molybdenum pentachloride]", "inhibitor": "MeSO₃H [methanesulfonic acid]", "co-reactant": "H₂ [hydrogen]", "series": ["Selective deposition: each precursor, after MeSO₃H [methanesulfonic acid], on two surfaces. The first is bare W(110), and the second is amorphous Si₃N₄ with 4.3 NH₂ and 4.3 NH per nm²", "Selective deposition: MoCl₅ [molybdenum pentachloride], after each inhibitor, on two surfaces. The first is bare W(110), and the second is amorphous Si₃N₄ with 4.3 NH₂ and 4.3 NH per nm²"], "method": "Plane-wave PAW DFT, on periodic slabs. Learned potentials quenched any glass and proposed the poses and paths, and r²SCAN+rVV10 refined the lowest, so it gives the structures, bond lengths and charges. The other functionals' energies are single points on those structures, with hybrids only where the slab has a gap. A lower pose or path may exist, and only a few sorts of first reaction were searched. On a layer those were up to three sorts at what is left of the surface, and one attack on the inhibitor.", "known_errors": "Such calculations failed our test of whether they predict a measured selectivity. A kinetic rule, which we fixed beforehand, turned their energies into a call of growth on one surface, on the other, or with no selectivity. It was right for 22 of 50 published cases (44%), where always saying “no selectivity” is right for 25. Of the 25 selective cases it got 6 and had 3 backwards, and it called 9 of the other 25 selective. Where all the functionals agreed it was right for 19 of 38. On 24 further cases it got 11, as does that same guess. This tests the slabs, the energies and that rule together, and says nothing of any one energy's accuracy. The simpler comparisons of rates that are given here weren't tested themselves, and neither they nor the methods' agreement should be read as a forecast of whether or where a film grows. Each surface is one small, ideal patch, which is taken to stay as it is. A rate is that of the most reactive site that was found, however scarce, so a face with few such sites can seem as reactive as one with many. Steps, grain boundaries, dirt, later reactions, the precursor's decomposition in the gas and the growth of nuclei are left out, so a ratio of first steps' rates isn't a film's selectivity. This method's transition states missed our check against measurements: r²SCAN+rVV10 put 18 of 19, mostly of small molecules on silicon and metals, lower against the gas than experiments do, and was off by 0.38 eV on average (76% of their mean size, or 3.7 decades in a rate at 250 °C), and rev-vdW-DF2 by 0.30 eV (59%). A second check judged r²SCAN+rVV10's mean errors by pass marks that we fixed beforehand. Its measurements are mostly of small molecules, and its desorptions mostly of weakly bound ones, near 200 K. The 55 free-energy barriers to desorption from metals were 22% off, mostly too high, which passes, but is no better than guessing one value for all (rev-vdW-DF2 was 30% off, mostly too low, and misses). Without Au and Ag r²SCAN+rVV10's error is 32%, which would miss. The 31 on bare oxides and graphite were 18% off, which passes (rev-vdW-DF2 was 29% off, and misses). The 20 prefactors of desorption were 1.5 decades off, mostly too high, which only just passes, but is no better than guessing one value for all. The 16 free-energy barriers to a first reaction on metals were 26% off, mostly too low, which misses (rev-vdW-DF2 was 26% off, mostly too low, and misses). The 14 free-energy barriers to a layer's decomposition on metals were 51% off, mostly too high, which misses, and is no better than guessing one value for all (rev-vdW-DF2 was 50% off, and misses). The worst was four times too high, in a perfect layer that left its fragments no free site, and 3 more layers gave no value. The 10 chances that a precursor reacts at a collision were 4.2 decades off, too high in 8, which misses, and is no better than guessing one value for all (rev-vdW-DF2 was 4.0 decades off, too high in 8, and misses). About half of those references are our estimates from the dose that saturates a face, whereas the calculation is for its best site. The 12 chances that H₂ or CH₄ reacts at a collision with a metal were 1.6 decades off, too high in 12, which passes (rev-vdW-DF2 was 1.0 decades off, too high in 10, and passes). The 43 full layers' densities were 27% off, which misses. On metals the outcome was right for 42 of 43 molecules that react on heating, and 18 of 27 that leave whole, which misses. Another 5 of its slowest cases hadn't ended. No rate was checked for a precursor of Mo, Ru or Hf, on a native oxide, or for any precursor on a layer. The Si₃N₄ slab isn't in its lowest form. The values here count from the slab as it was prepared, unless they say otherwise.", "definitions": "Energies are electronic ones, in eV, with no zero-point term. A binding energy, a top and a reaction energy count from the surface and the molecule apart, and are negative where they lie lower. A reaction's top is its highest saddle, or what stands in for one, and its products may lie higher still. Its barrier is that top above the whole molecule's bound state, as it's given. No barrier was searched between that state and the gas or a path's start, so the desorption barrier is taken as the binding's size. A reaction's values are those of the site where its path was followed, and its product may lie lower at another. A table of the fastest reaction's rates takes each method's own fastest at each temperature. But on a layer each reaction's way in from the gas was followed too, and gives the top where it's the harder step. A layer's loss counts from the intact layer, with any co-reactant apart. It's that of one of the better-held molecules, so a weaker one may go sooner, and the last ones later. A method that has no value for it is given r²SCAN+rVV10's in the fates. Those and the uptakes are a freshly dosed layer's, before any co-reactant. A star marks what is bound to the surface, and ·H a molecule or ligand that has taken up a hydrogen.", "rates": {"about": "Rates are by transition-state theory, from each named method's energies on r²SCAN+rVV10's structures, with a value for each temperature. The spread is the range of the methods' logarithms. rev-vdW-DF2 and optB88-vdW are close kin, so their agreement shows little. Gases are ideal, with their translation, rigid rotation, symmetry number and spin. Calculated vibrations are r²SCAN+rVV10's harmonic ones, of the whole molecule and of the surface's light atoms that it engages. A small imaginary one counts as real, and any under 50 cm⁻¹ is raised to that. Vibrations from the clean face are r²SCAN+rVV10's harmonic ones for the same sort of state without the inhibitor, so they leave out any entropy that crowding takes. Estimated vibrations come from a rule of ours, which turns a gas's rigid motions into soft vibrations and is fitted to calculated ones, so their prefactors are only typical ones. On 919 calculated states, most of them outside that fit, it misses the free energy's thermal part by 12% on average (about 13-fold in a rate at 280 °C), and by far more with bulky ligands, so it's shifted to match a like calculated state where there is one. Every site is taken to cover 0.2 nm², to match the calculated one, to ignore its neighbours and to trap each molecule that strikes it while it's empty. Desorption follows from that by detailed balance. “At once” marks a constant over kT/h, about 10¹³ s⁻¹, where this theory fails and no spread is given. A reaction's rate is how fast an unreacted site is converted for good, if that were its only reaction. A product can fall back until its by-product leaves, or until a further step uses it up, which is assumed to take a second. Only the time that a site spends unreacted is counted, so a rate can exceed that step's. A reaction with no barrier, whose product lies below the bound molecule, is taken straight from the gas, with no wait as that molecule, so its rate is an upper limit. A layer's group that leaves as a molecule counts as lost only once it's in the gas. An H atom that splits off an arriving molecule on a metal is assumed not to return. The rate includes the wait for a molecule, so it can't exceed the collisions, and methods that all reach that limit may still differ on the barrier. Tunnelling, other conformers and a weakly bound molecule's free gliding are left out, so the spread isn't the whole error. These are single steps on an ideal face, and not rates of growth.", "celsius": [250, 400, 550], "pressures_Pa": {"inhibitor": 100, "co-reactant": 100}}, "surfaces": {"W(110)": {"is": "bare W(110)", "work_function_eV": {"r²SCAN+rVV10": 4.99}}, "Si₃N₄": {"is": "amorphous Si₃N₄ with 4.3 NH₂ and 4.3 NH per nm²", "note": "This is one patch of 1.2 nm² of one glass, whose sites differ from each other and from other patches'. Its top has tetrahedra that share an edge, which may be unusually reactive.", "slab's_band_edges_from_the_vacuum_eV": {"r²SCAN+rVV10": {"highest_filled": -4.53, "lowest_empty": -0.76}, "HSE06-D3(BJ)": {"highest_filled": -5.15, "lowest_empty": -0.75}}}}, "precursor_on_the_clean_surfaces": {"W(110)": {"cell": "1.13 nm², 64 atoms before the gas, 3×3 k-points and 510 eV", "doubts": ["Some of these results are doubtful; see the notes after them."], "whole_molecule": {"held_by": "4 bonds between its Mo and the face's W and 6 bonds between its Cl and the face's W", "shortest_distances_Å": {"its Mo to the face's W": 2.74, "its Cl to the face's W": 2.42}, "its_most_stretched_bond": "Mo–Cl, by 18%", "bader_charge_of_the_bound_molecule_e": -1.73, "binding_energy_eV": {"r²SCAN+rVV10": -6.79, "rev-vdW-DF2": -6.19, "optB88-vdW": -6.05, "spread": "0.74 eV (11%)"}, "vibrations": "calculated", "desorption": {"log10_prefactor_per_second_at_400_C": 18.0, "log10_rate_constant_per_second": {"r²SCAN+rVV10": [-46.1, -31.8, -22.7], "rev-vdW-DF2": [-40.3, -27.3, -19.1], "optB88-vdW": [-39.0, -26.3, -18.2], "spread": [7.1, 5.5, 4.5]}}}, "fastest_reaction_by_r²SCAN+rVV10_at_400_C": {"equation": "MoCl₅ → MoCl₄* + Cl*", "doubts": ["Some of these results are doubtful; see the notes after them."], "sort": "scission of its Mo–Cl bond", "lengths_at_its_top_Å": {"Mo–Cl, parting": 2.69}, "bader_charge_of_the_gas's_atoms_at_its_end_e": -1.92, "vibrations": "calculated", "log10_prefactor_per_second_at_400_C": 12.5, "notes_on_the_results": {"doubts": ["By r²SCAN+rVV10 at 400 °C its product mostly falls back, so its rate rests on the assumed further step, and would be higher if that is quicker, as when its parts move apart on the metal or one of them desorbs."]}}, "notes_on_the_results": {"doubts": ["The search for poses also met a reacted state (MoCl₅ → MoCl₃* + Cl* + Cl*) at about -7.4 eV in r²SCAN+rVV10, below the bound molecule and every product on the surface that is given. No path to it is given, so the molecule may be held more firmly than these values and rates suggest."]}}, "Si₃N₄": {"cell": "1.16 nm², 105 atoms before the gas, 1×1 k-points and 510 eV", "doubts": ["Some of these results are doubtful; see the notes after them."], "whole_molecule": {"held_by": "1 bond between its Mo and the face's N and 2 hydrogen bonds between its Cl and the face's H", "shortest_distances_Å": {"its Mo to the face's N": 1.88, "its Cl to the face's H": 2.08}, "its_most_stretched_bond": "Mo–Cl, by 10%", "bader_charge_of_the_bound_molecule_e": -0.68, "binding_energy_eV": {"r²SCAN+rVV10": -2.49, "rev-vdW-DF2": -2.27, "optB88-vdW": -2.47, "HSE06-D3(BJ)": -2.83, "spread": "0.56 eV (22%)"}, "vibrations": "calculated", "desorption": {"log10_prefactor_per_second_at_400_C": 18.3, "log10_rate_constant_per_second": {"r²SCAN+rVV10": [-4.3, 0.8, 3.9], "rev-vdW-DF2": [-2.2, 2.4, 5.2], "optB88-vdW": [-4.1, 0.9, 4.1], "HSE06-D3(BJ)": [-7.5]}}}, "fastest_reaction_by_r²SCAN+rVV10_at_400_C": {"equation": "N–H* + MoCl₅ → N–MoCl₄* + HCl", "sort": "exchange of its Cl with the face's N–H", "lengths_at_its_top_Å": {"N–H, parting": 3.25, "Mo–Cl, parting": 3.53, "Mo–N, forming": 1.92}, "vibrations": "calculated", "log10_prefactor_per_second_at_400_C": 12.4, "notes_on_the_results": {"doubts": ["At its path's end the HCl has given its proton to another atom, so its desorption energy includes its forming again."]}}, "other_reactions": [{"equation": "MoCl₅ → MoCl₅*, with new covalent bonds", "notes_on_the_results": {"doubts": ["At 400 °C its product mostly falls back."]}}], "notes_on_the_results": {"doubts": ["One of the face's protons moved to, or well towards, another atom under the bound molecule. The binding includes that, and no barrier to it was searched for."]}}}, "inhibitor_on_the_clean_surfaces": {"W(110)": {"cell": "1.13 nm², 64 atoms before the gas, 3×3 k-points and 540 eV", "doubts": ["Some of these results are doubtful; see the notes after them."], "whole_molecule": {"held_by": "1 bond between its O and the face's W", "shortest_distances_Å": {"its O to the face's W": 2.15}, "its_most_stretched_bond": "O–H, by 7%", "bader_charge_of_the_bound_molecule_e": -0.16, "binding_energy_eV": {"r²SCAN+rVV10": -1.2, "rev-vdW-DF2": -1.01, "optB88-vdW": -1.05, "spread": "0.19 eV (16%)"}, "vibrations": "calculated", "desorption": {"log10_prefactor_per_second_at_400_C": 17.0, "log10_rate_constant_per_second": {"r²SCAN+rVV10": [5.9, 8.4, 9.9], "rev-vdW-DF2": [7.7, 9.8, 11.1], "optB88-vdW": [7.3, 9.5, 10.8], "spread": [1.2]}}}, "fastest_reaction_by_r²SCAN+rVV10_at_400_C": {"equation": "MeSO₃H → O₃SMe* + H*, by O–H scission", "doubts": ["Some of these results are doubtful; see the notes after them."], "sort": "scission of its O–H bond", "bader_charge_of_the_gas's_atoms_at_its_end_e": -1.26, "vibrations": "calculated", "notes_on_the_results": {"doubts": ["No barrier was found on the path to its product, so its rate is an upper limit.", "Its reaction energy is that of a lower form of the product, to which no way was calculated."]}}, "other_reactions": [{"equation": "MeSO₃H → CH₃O₃S* + H*, by C–H scission", "doubts": ["Some of these results are doubtful; see the notes after them."], "notes_on_the_results": {"doubts": ["Another proposed path, which might be lower, came to nothing in DFT.", "Its reaction energy is that of a lower form of the product, to which no way was calculated."]}}], "notes_on_the_results": {"doubts": ["The search for poses also met a reacted state (MeSO₃H → CH₃SO₃* + H*) at about -3.5 eV in r²SCAN+rVV10, below the bound molecule and every product on the surface that is given. No path to it is given, so the molecule may be held more firmly than these values and rates suggest."]}}, "Si₃N₄": {"cell": "1.16 nm², 105 atoms before the gas, 1×1 k-points and 540 eV", "doubts": ["Some of these results are doubtful; see the notes after them."], "whole_molecule": {"held_by": "1 hydrogen bond between its H and the face's N and 2 hydrogen bonds between its O and the face's H", "shortest_distances_Å": {"its H to the face's N": 1.52, "its O to the face's H": 2.1}, "its_most_stretched_bond": "O–H, by 11%", "bader_charge_of_the_bound_molecule_e": -0.13, "binding_energy_eV": {"r²SCAN+rVV10": -1.1, "rev-vdW-DF2": -1.0, "optB88-vdW": -1.09, "HSE06-D3(BJ)": -1.17, "ωB97M-V": -1.03, "spread": "0.17 eV (15%)"}, "vibrations": "calculated", "desorption": {"log10_prefactor_per_second_at_400_C": 17.3, "log10_rate_constant_per_second": {"r²SCAN+rVV10": [7.3, 9.6, 11.0], "rev-vdW-DF2": [8.3, 10.3, 11.6], "optB88-vdW": [7.4, 9.6, 11.0], "HSE06-D3(BJ)": [6.7, 9.1, 10.6], "ωB97M-V": [8.0, 10.1, 11.4], "spread": [1.2, 1.0]}}}, "fastest_reaction_by_r²SCAN+rVV10_at_400_C": {"equation": "NH₂* + MeSO₃H → O₃SMe* + NH₃", "sort": "condensation of its O–H with the face's N–H group", "lengths_at_its_top_Å": {"O–H, parting": 5.25, "H–N, forming": 1.02, "Si–O, forming": 1.71}, "reaction_energy_with_the_by_product_in_the_gas_eV": {"r²SCAN+rVV10": -1.02, "rev-vdW-DF2": -0.96, "optB88-vdW": -1.06, "HSE06-D3(BJ)": -1.08, "ωB97M-V": -1.06, "spread": "0.12 eV (12%)"}, "desorption_barrier_of_the_by_product_eV": {"r²SCAN+rVV10": 0.35, "rev-vdW-DF2": 0.32, "optB88-vdW": 0.38, "HSE06-D3(BJ)": 0.35, "ωB97M-V": 0.35, "spread": "0.06 eV (17%)"}, "vibrations": "calculated", "log10_prefactor_per_second_at_400_C": 12.2}, "other_reactions": [{"equation": "MeSO₃H → CH₃SO₃* + H*", "notes_on_the_results": {"doubts": ["No barrier was found.", "At 400 °C its product mostly falls back."]}}, {"equation": "MeSO₃H → O₃SMe* + H*, by O–H scission, opening one of the face's Si–N bonds", "doubts": ["Some of these results are doubtful; see the notes after them."], "notes_on_the_results": {"doubts": ["At 400 °C its product mostly falls back.", "One of its bonds parts where no saddle was located, so its saddle is that of another stage."]}}], "notes_on_the_results": {"doubts": ["One of its paths starts from a minimum at about -1.6 eV in r²SCAN+rVV10, which lies below the bound molecule but wasn't counted as whole. A molecule that settles there is held more firmly, and may face higher barriers, than is given."]}}}, "inhibitor_layers": {"W(110)": {"form": "a layer of CH₃SO₃ from MeSO₃H, held by O–W bonds (MeSO₃H → CH₃SO₃* + ½ H₂)", "molecules_in_the_cell": 9, "molecules_per_nm2": 6.1, "height_Å": 5.0, "bonds_to_the_face": {"O–W": {"for_each_molecule": 2.3, "mean_Å": 2.17}, "S–W": {"for_each_molecule": 0.2, "mean_Å": 3.0}}, "share_of_the_face_hidden_from_above": 0.99, "widest_opening_from_above_Å": 0.4, "widest_opening_with_one_missing_Å": 0.6, "energy_of_adding_the_first_eV": {"r²SCAN+rVV10": -2.68, "rev-vdW-DF2": -2.42, "optB88-vdW": -2.52, "spread": "0.26 eV (10%)"}, "loss_by_heat": {"equation": "CH₃O₃S* → CH₃O₂S* + O*", "doubts": ["An acid's layer on a metal may also decompose by C–H scission, which wasn't searched, and so may go far sooner than this.", "Some of these results are doubtful; see the notes after them."], "reaction_energy_eV": {"r²SCAN+rVV10": -0.95, "rev-vdW-DF2": -1.01, "optB88-vdW": -0.98, "spread": "0.06 eV (6%)"}, "vibrations": "calculated and estimated", "log10_rate_of_crossing_its_top_per_molecule_per_second": {"r²SCAN+rVV10": [-0.7, 2.5, 4.6], "rev-vdW-DF2": [2.7, 5.1, 6.7], "optB88-vdW": [3.0, 5.4, 6.9], "spread": [3.7, 2.9, 2.3]}, "notes_on_the_results": {"doubts": ["In CH₃O₃S* → CH₃O₂S* + O* nothing was followed to the gas. Its products lie where the path ended, which may be far above their lowest places. So the molecule may decompose nearly as fast as it crosses that top."]}}, "loss_by_H₂": {"equation": "CH₃O₃S* + H₂ → MeSO₃H + H*", "doubts": ["Some of these results are doubtful; see the notes after them."], "reaction_energy_with_the_by_product_in_the_gas_eV": {"r²SCAN+rVV10": 1.38, "rev-vdW-DF2": 1.09, "optB88-vdW": 1.34, "spread": "0.29 eV (21%)"}, "vibrations": "calculated", "log10_rate_per_molecule_per_second": {"r²SCAN+rVV10": [-6.1, -3.7, -2.2], "rev-vdW-DF2": [-6.0, -3.7, -2.2], "optB88-vdW": [-6.5, -4.0, -2.5], "spread": [0.5, 0.3, 0.3]}, "notes_on_the_results": {"doubts": ["A stretch of its way has no located saddle, and a higher one may lie there.", "The layer is crowded, in that its weakest molecule gains 2.0 eV less than a lone one in r²SCAN+rVV10. Any one molecule's loss can relieve that, so a fast loss may only thin the layer."]}}}, "Si₃N₄": {"form": "a layer of CH₃SO₃ from MeSO₃H, held by O–Si bonds, in place of some of the face's NH₂ (MeSO₃H + NH₂* → CH₃SO₃* + NH₃)", "molecules_in_the_cell": 4, "molecules_per_nm2": 3.4, "height_Å": 2.9, "bonds_to_the_face": {"O–Si": {"for_each_molecule": 1.0, "mean_Å": 1.69}}, "hydrogen_bonds": {"the face's N–H to its O": {"for_each_molecule": 0.8, "mean_Å": 2.13}}, "share_of_the_face_hidden_from_above": 0.76, "widest_opening_from_above_Å": 2.8, "widest_opening_with_one_missing_Å": 4.8, "face's_protons_left_in_the_cell": {"N–H": 7}, "energy_of_adding_the_first_eV": {"r²SCAN+rVV10": -1.12, "rev-vdW-DF2": -1.02, "optB88-vdW": -1.16, "HSE06-D3(BJ)": -1.19, "ωB97M-V": -1.2, "spread": "0.18 eV (16%)"}, "loss_by_heat": {"equation": "CH₃O₃S* + H* → MeSO₃H", "doubts": ["Some of these results are doubtful; see the notes after them."], "note": "In r²SCAN+rVV10 its top is crossed far faster than this, and the rate is set by the escape of what leaves.", "reaction_energy_with_the_by_product_adsorbed_eV": {"r²SCAN+rVV10": 3.18, "rev-vdW-DF2": 2.95, "optB88-vdW": 2.98, "HSE06-D3(BJ)": 3.22, "ωB97M-V": 3.24, "spread": "0.29 eV (9%)"}, "reaction_energy_with_the_by_product_in_the_gas_eV": {"r²SCAN+rVV10": 4.32, "rev-vdW-DF2": 4.01, "optB88-vdW": 4.24, "HSE06-D3(BJ)": 4.44, "ωB97M-V": 4.44, "spread": "0.43 eV (10%)"}, "vibrations": "calculated", "log10_rate_per_molecule_per_second": {"r²SCAN+rVV10": [-22.4, -13.4, -7.7], "rev-vdW-DF2": [-19.4, -11.1, -5.8], "optB88-vdW": [-21.6, -12.8, -7.2], "HSE06-D3(BJ)": [-23.6, -14.3, -8.4], "ωB97M-V": [-23.5, -14.2, -8.4], "spread": [4.2, 2.6]}, "notes_on_the_results": {"doubts": ["Another proposed path, which might be lower, came to nothing in DFT.", "The layer is crowded, in that its weakest molecule gains 0.3 eV less than a lone one in r²SCAN+rVV10. Any one molecule's loss can relieve that, so a fast loss may only thin the layer."]}}, "loss_by_H₂": {"equation": "CH₃O₃S* + H₂ → MeSO₃H + H*", "doubts": ["Some of these results are doubtful; see the notes after them."], "reaction_energy_with_the_by_product_in_the_gas_eV": {"r²SCAN+rVV10": 1.62, "optB88-vdW": 1.71, "HSE06-D3(BJ)": 1.61, "ωB97M-V": 1.69}, "vibrations": "calculated", "log10_rate_per_molecule_per_second": {"r²SCAN+rVV10": [-17.3, -12.8, -9.9], "rev-vdW-DF2": [-17.2, -12.7, -9.8], "optB88-vdW": [-18.2, -13.5, -10.5], "HSE06-D3(BJ)": [-16.9, -12.5, -9.7], "ωB97M-V": [-19.0, -14.1, -11.0], "spread": [2.1]}, "notes_on_the_results": {"doubts": ["The layer is crowded, in that its weakest molecule gains 0.3 eV less than a lone one in r²SCAN+rVV10. Any one molecule's loss can relieve that, so a fast loss may only thin the layer."]}}}}, "precursor_on_a_full_layer": {"W(110)": {"note": "These take the layer as given, though r²SCAN+rVV10 doesn't show it to stay at 400 or 550 °C.", "cell": "1.48 nm², with 156 atoms in the slab and its layer, 2×2 k-points and a cutoff of 540 eV", "doubts": ["Some of these results are doubtful; see the notes after them."], "whole_molecule": {"held_by": "the charge that it has traded with the surface, with no bond or hydrogen bond, going by distances", "shortest_distances_Å": {"its Cl to an inhibitor's H": 2.58}, "height_of_its_Mo_above_the_undisturbed_layer's_highest_heavy_atom_Å": 3.1, "binding_energy_eV": {"r²SCAN+rVV10": -2.01, "rev-vdW-DF2": -1.65, "optB88-vdW": -1.87, "spread": "0.36 eV (18%)"}, "vibrations": "estimated", "desorption": {"log10_prefactor_per_second_at_400_C": 16.8, "log10_rate_constant_per_second": {"r²SCAN+rVV10": [-1.2, 2.9, 5.4], "rev-vdW-DF2": [2.3, 5.6, 7.6], "optB88-vdW": [0.2, 3.9, 6.3], "spread": [3.5, 2.7, 2.2]}}}, "note_on_the_rates": "They take the molecule to wait as the bound ion, whose coverage isn't known. An empty site's rate, which is an upper limit, has a log10 of -20.3 at 400 °C in r²SCAN+rVV10.", "notes_on_the_results": {"doubts": ["The bound precursor is partly or wholly an ion, with no bond to the face or the layer. Such ions repel, so this binding holds only for about one to a cell, and doesn't show that they would fill the sites. No hybrid checked that transfer of charge, which semilocal functionals tend to overstate."]}}, "Si₃N₄": {"cell": "1.16 nm², with 125 atoms in the slab and its layer, 1×1 k-points and a cutoff of 540 eV", "doubts": ["Some of these results are doubtful; see the notes after them."], "not_searched": ["The clean face's reaction MoCl₅ → MoCl₅*, with new covalent bonds wasn't searched here."], "whole_molecule": {"held_by": "bonding of its Mo to an inhibitor's O", "shortest_distances_Å": {"its Mo to an inhibitor's O": 2.23}, "bader_charge_of_the_bound_molecule_e": -0.08, "binding_energy_eV": {"r²SCAN+rVV10": -0.82, "rev-vdW-DF2": -0.66, "optB88-vdW": -0.89, "HSE06-D3(BJ)": -0.89, "spread": "0.23 eV (28%)"}, "vibrations": "estimated", "desorption": {"log10_rate_constant_per_second": {"r²SCAN+rVV10": [11.6, "at once", "at once"], "rev-vdW-DF2": ["at once", "at once", "at once"], "optB88-vdW": [11.0, 12.8, "at once"], "HSE06-D3(BJ)": [11.0, 12.8, "at once"]}}}, "fastest_reaction_by_r²SCAN+rVV10_at_400_C": {"equation": "N–H* + MoCl₅ → N–MoCl₄* + HCl", "doubts": ["Some of these results are doubtful; see the notes after them."], "sort": "exchange of its Cl with the face's N–H", "lengths_at_its_top_Å": {"N–H, parting": 1.31, "Mo–Cl, parting": 3.5, "Mo–N, forming": 2.12}, "reaction_energy_with_the_by_product_in_the_gas_eV": {"r²SCAN+rVV10": -0.08, "rev-vdW-DF2": 0.17, "optB88-vdW": -0.06, "HSE06-D3(BJ)": -0.3, "spread": "0.47 eV"}, "desorption_barrier_of_the_by_product_eV": {"r²SCAN+rVV10": 0.36, "rev-vdW-DF2": 0.34, "optB88-vdW": 0.4, "HSE06-D3(BJ)": 0.37, "spread": "0.06 eV (17%)"}, "vibrations": "from the clean face and estimated", "log10_prefactor_per_second_at_400_C": 13.2, "notes_on_the_results": {"doubts": ["Its saddle wasn't followed down to the reactants and the products."]}}, "other_reactions": [{"equation": "[CH₃O₃S]* + MoCl₅ → Cl* + [CH₃O₃S]MoCl₄, where the inhibitor's group is in square brackets", "doubts": ["Some of these results are doubtful; see the notes after them."], "notes_on_the_results": {"doubts": ["The surface without what leaves was built afresh from the undisturbed layer, which gave a lower form than the search's own. No path to that form was searched."]}}], "notes_on_the_results": {"doubts": ["D3's coefficients for Mo switch near these structures, by a step of about 0.12 eV for each such atom, so HSE06-D3(BJ)'s values are less sure."]}}}, "precursor_on_a_layer_with_one_molecule_missing": {"W(110)": {"note": "These take the layer as given, though r²SCAN+rVV10 doesn't show it to stay at 400 or 550 °C.", "cell": "1.48 nm², with 148 atoms in the slab and its layer, 2×2 k-points and a cutoff of 540 eV", "whole_molecule": {"held_by": "bonding of its Mo to an inhibitor's O", "shortest_distances_Å": {"its Mo to an inhibitor's O": 2.33}, "height_of_its_Mo_above_the_undisturbed_layer's_highest_heavy_atom_Å": 2.1, "bader_charge_of_the_bound_molecule_e": -0.86, "binding_energy_eV": {"r²SCAN+rVV10": -2.37, "rev-vdW-DF2": -1.87}, "vibrations": "estimated", "desorption": {"log10_prefactor_per_second_at_400_C": 18.7, "log10_rate_constant_per_second": {"r²SCAN+rVV10": [-3.4, 4.7], "rev-vdW-DF2": [5.2, 7.7], "optB88-vdW": [-1.2, 6.1]}}}, "other_reactions": [{"equation": "[CH₃O₃S]* + MoCl₅ → Cl* + [CH₃O₃S]MoCl₄*, where the inhibitor's group is in square brackets", "r²SCAN+rVV10": {"reaction_energy_eV": -0.69}, "notes_on_the_results": {"doubts": ["At 400 °C its product mostly falls back.", "The search met a form of the layer that lies 0.32 eV below the one that it was given, and its energies count from that."]}}]}, "Si₃N₄": {"cell": "1.16 nm², with 120 atoms in the slab and its layer, 1×1 k-points and a cutoff of 540 eV", "not_searched": ["The clean face's reaction MoCl₅ → MoCl₅*, with new covalent bonds wasn't searched here."], "whole_molecule": {"held_by": "bonding of its Mo to an inhibitor's O and hydrogen bonding of its Cl to the face's H", "shortest_distances_Å": {"its Cl to the face's H": 2.52, "its Mo to an inhibitor's O": 2.22}, "height_of_its_Mo_above_the_undisturbed_layer's_highest_heavy_atom_Å": 0.5, "bader_charge_of_the_bound_molecule_e": -0.13, "binding_energy_eV": {"r²SCAN+rVV10": -1.1, "rev-vdW-DF2": -0.91, "optB88-vdW": -1.18, "HSE06-D3(BJ)": -1.19, "spread": "0.28 eV (25%)"}, "vibrations": "estimated", "desorption": {"log10_prefactor_per_second_at_400_C": 19.1, "log10_rate_constant_per_second": {"r²SCAN+rVV10": [8.3, 10.7, 12.2], "rev-vdW-DF2": [10.1, 12.1, "at once"], "optB88-vdW": [7.6, 10.2, 11.8], "HSE06-D3(BJ)": [7.4, 11.7]}}}, "fastest_reaction_by_r²SCAN+rVV10_at_400_C": {"equation": "N–H* + MoCl₅ → N–MoCl₄* + HCl", "doubts": ["Some of these results are doubtful; see the notes after them."], "sort": "exchange of its Cl with the face's N–H", "lengths_at_its_top_Å": {"N–H, parting": 1.45, "Mo–Cl, parting": 3.39, "Mo–N, forming": 1.84}, "reaction_energy_with_the_by_product_in_the_gas_eV": {"r²SCAN+rVV10": 0.4, "rev-vdW-DF2": 0.52, "optB88-vdW": 0.31, "HSE06-D3(BJ)": 0.1, "spread": "0.42 eV (105%)"}, "desorption_barrier_of_the_by_product_eV": {"r²SCAN+rVV10": 1.17, "rev-vdW-DF2": 1.05, "optB88-vdW": 1.09}, "vibrations": "calculated and from the clean face and estimated", "log10_prefactor_per_second_at_400_C": 13.2, "notes_on_the_results": {"doubts": ["Other bonds changed too, or an inhibitor was pushed up, and the energies include that."]}}}}, "comparison": {"about": "These are calculated steps on ideal slabs, and no forecast of whether or where a film grows, even where the methods agree. A rule that we built on such steps called 22 of 50 published cases of selective deposition rightly (44%), where always saying “no selectivity” gets 25. What follows comes from the same states as the rates above. The precursor's uptake is how often an empty site gains it for at least a second. Where the bound molecule stays that long, every collision is assumed to count, less any that a calculated saddle before that state turns back. Otherwise it's the collisions times the chance of its likeliest reaction that leaves its central atom there. It has a range where a product can fall back or carry that atom off, or where the whole molecule, if it ignored its neighbours, would fill most sites but leaves within a second, as the further step that uses that state up takes a second or no time. Where r²SCAN+rVV10 has a by-product leave within that second, its calculated exit is the further step, and gives no range. By our own criterion the inhibitor stays where a lone molecule takes the layer's form within 100 s at 100 Pa, and then can't return to the gas within a second. A form that loses an H to a metal, or an acidic one to a bare metallic nitride's N or a metal's adsorbed O (whose hop to the metal is assumed), stays instead unless it's over 0.2 eV uphill in free energy, with that H adsorbed or gone as H₂ at 0.1 Pa, and always where we lack the H's energy. The layer is then taken to be complete, unless heat removes one of its molecules, or takes one over the top of a scission on a metal (other than a β hydrogen's), within a second, which may only thin it, and the precursor then has no rate. Nor has it where a form that wouldn't last crosses such a top, or loses one of two fragments other than H, sooner than it returns to the gas. Otherwise, where no form stays the surface is taken to be clean, though a few molecules may still break there, and where only another form does, whose layer wasn't calculated, the precursor has no rate. A layer is full by our own cut-off on what a further molecule gains, and a missing molecule's site is as it was before the inhibitor came. Further bonds, cross-links and reactions of a molecule's leftover ligands are left out, and only a few sorts of loss were searched. A form that has given off a by-product is assumed not to return, though on a hydroxylated oxide it might, by taking a neighbouring OH's proton.", "the_inhibitor's_fate": {"W(110)": {"note": "These leave out a possible way of decomposing, which wasn't searched.", "r²SCAN+rVV10": ["stays", "thins or decomposes", "thins or decomposes"], "rev-vdW-DF2": ["thins or decomposes", "thins or decomposes", "thins or decomposes"], "optB88-vdW": ["thins or decomposes", "thins or decomposes", "thins or decomposes"]}, "Si₃N₄": {"r²SCAN+rVV10": ["stays", "stays", "stays"], "rev-vdW-DF2": ["stays", "stays", "stays"], "optB88-vdW": ["stays", "stays", "stays"], "HSE06-D3(BJ)": ["stays", "stays", "stays"], "ωB97M-V": ["stays", "stays", "stays"]}}, "log10_of_the_precursor's_uptake_on_W(110)_over_that_on_Si₃N₄": {"without the inhibitor": {"r²SCAN+rVV10": [0.0, 0.1, 0.5], "rev-vdW-DF2": [0.0, 0.5, "0.4 to 1.4"], "optB88-vdW": [0.0, 0.0]}}, "at_400_C": {"the inhibitor": "By r²SCAN+rVV10, on W(110) the inhibitor thins or decomposes, and on Si₃N₄ it stays. On W(110) heat breaks up a better-held molecule of the layer in very roughly 10^-3 s (CH₃O₃S* → CH₃O₂S* + O*, -1.0 eV), though its fragments may rejoin. What that leaves can differ from the calculated gap. On Si₃N₄ one more molecule would still lower the free energy, by about 0.2 eV, so a real layer may be denser, and may block better.", "without the inhibitor": "By r²SCAN+rVV10, on W(110) the precursor binds by 6.8 eV and stays, and is assumed to be taken up at every collision, which is an upper limit, as any barrier on its way in is left out. On Si₃N₄ the precursor is taken up by reacting (N–H* + MoCl₅ → N–MoCl₄* + HCl), at about 10^4 s⁻¹. On Si₃N₄ that uptake is an empty site's, but most sites hold the whole molecule, and so react at about 10^2 s⁻¹. Its calculated uptake is within tenfold on the two by all 3 methods. It's over 1 s⁻¹ on both by all 3 methods."}}, "run_times": {"about": "Measured hours of all the calculations that this pair draws on, most of which other records share. A card is a GPU.", "programs": ["dft", "dft", "PET-MAD-S 1.6.0", "simple-dftd3 1.7"], "r²SCAN+rVV10": {"core_hours": 1643.27}, "rev-vdW-DF2": {"core_hours": 205.67}, "optB88-vdW": {"core_hours": 195.94}, "HSE06-D3(BJ)": {"core_hours": 2.15, "card_hours": 0.27}, "ωB97M-V": {"core_hours": 3.42, "card_hours": 0.19}, "searches, and other runs": {"core_hours": 656.24, "card_hours": 0.27}}}